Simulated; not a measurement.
{"formula": "RuCuZn4", "space_group": "C2/m", "property": "relaxed structure and formation energy", "method": {"name": "r²SCAN", "program": "dft", "known_error": "On alloys and other crystals with few anions or none in our tests, it missed measured formation enthalpies by 0.05 eV per atom and volumes by 1.5% on average. Its competing phases and elements may have used any of our builds. Put on one zero, their energies agreed within 0.13 meV per atom in nine of ten, but about one magnetic run in fifty ended in another state."}, "notes": ["A learned potential took the relaxation's first steps, and DFT finished it. No distortion of lower symmetry was looked for, except any that an order of spins or orbitals brings, so the crystal may be unstable against one.", "The hull is built from a list of measured and predicted phases of these elements, in the same method. Most of those were relaxed by a learned potential and then loosely by DFT, which in a few left the potential's cell as it was.", "In our tests the cohesive energies of 22 transition metals missed by 0.4 eV per atom on average, and a compound carries its elements' errors in proportion.", "The states at the Fermi level are averaged over about 0.1 eV.", "A label such as Zn1 counts that element's sites, in the structure's order.", "The formation energy is relative to hcp Ru, fcc Cu and hcp Zn.", "Our list of phases has no other structure of this formula, so none was compared."], "structure": {"cell": {"a": 8.979, "b": 4.038, "c": 5.299, "beta": 124.39}, "sites": [["Ru", "2a", 0, 0, 0], ["Cu", "2c", 0, 0, 0.5], ["Zn", "4i", 0.3326, 0, 0.6143], ["Zn", "4i", 0.3365, 0, 0.1143]], "relaxed_in": "r²SCAN", "before_relaxation": {"source": "a calculated one from the Alexandria database", "space_group": "C2/m", "cell": {"a": 9.089, "b": 4.084, "c": 5.375, "beta": 123.94}, "sites": [["Ru", "2a", 0, 0, 0], ["Cu", "2c", 0, 0, 0.5], ["Zn", "4i", 0.3329, 0, 0.6191], ["Zn", "4i", 0.3367, 0, 0.1186]]}}, "values": {"formation_energy_eV_per_atom": -0.098, "energy_above_hull_meV_per_atom": 55, "cohesive_energy_eV_per_atom": 2.78, "band_gap_eV": 0.0, "states_at_fermi_level_per_eV_per_atom": 0.25, "unenhanced_sommerfeld_coefficient_mJ_per_K2_per_mol_of_atoms": 0.59, "density_g_per_cm3": 8.93, "volume_Å3_per_atom": 13.21, "magnetic_order": "none", "dimensions_of_bonding": 3, "is_polar": false, "nearest_neighbours_Å": {"Zn–Zn": 2.39, "Ru–Cu": 2.65}, "neighbours": {"Ru": "2 Cu at 2.65 Å and 12 Zn at 2.65 to 2.92 Å", "Cu": "2 Ru at 2.65 Å and 12 Zn at 2.65 to 2.94 Å", "Zn1": "5 Zn at 2.39 to 2.67 Å, 3 Ru (2 at 2.65 and 1 at 2.92 Å) and 3 Cu (1 at 2.69 and 2 at 2.78 Å)", "Zn2": "5 Zn at 2.41 to 2.67 Å, 3 Cu (2 at 2.65 and 1 at 2.94 Å) and 3 Ru (1 at 2.73 and 2 at 2.76 Å)"}, "lowest_mixture_of_other_formulas": [{"formula": "RuZn3", "space_group": "I4/mmm", "share_of_atoms": 0.667, "formation_energy_eV_per_atom": -0.175, "structure_is_from": "the Materials Project"}, {"formula": "Cu5Zn8", "space_group": "I-43m", "share_of_atoms": 0.228, "formation_energy_eV_per_atom": -0.126, "structure_is_from": "the Materials Project"}, {"formula": "Cu3Zn", "space_group": "Pm-3m", "share_of_atoms": 0.105, "formation_energy_eV_per_atom": -0.076, "structure_is_by_analogy": true}], "energy_above_that_mixture_meV_per_atom": 55}, "notes_on_the_results": {"notes": ["No lower state came from starting with parallel or opposed spins."]}, "run_times": {"relaxation_and_ground_state": ["The learned potential PET-MAD, first guess at the structure, which DFT may not use (6 atoms): 10 s on 4 vCPUs (Intel Xeon).", "r²SCAN single point, 7 runs (6 atoms): from 11 s (400 k-points, light settings) to 33 s (1,152 k-points) on 4 vCPUs (Intel Xeon), summing to 2.4 min.", "r²SCAN single point, 4 runs (12 atoms, spin-polarised, light settings): from 8 s (200 k-points) to 30 s (240 k-points) on 16 vCPUs (Intel Xeon), summing to 74 s.", "r²SCAN relaxation (6 atoms, 480 k-points, 7 steps): 8 s on 16 vCPUs (AMD EPYC).", "r²SCAN single point with band energies (6 atoms, 576 k-points, bands at 777 k-points): 14 s on 16 vCPUs (Intel Xeon).", "Together these used 36 vCPU-minutes."]}}